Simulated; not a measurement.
{"formula": "La2PrNdO4Se3", "space_group": "Amm2", "property": "electric field gradients and quadrupole couplings", "method": {"name": "r²SCAN", "program": "our DFT code", "known_error": "In our tests on 74 crystals, 83 quadrupole couplings of various elements lay typically 10% from the measured ones, and within 25% four times in five, though small ones can be far off."}, "notes": ["The gradients are for atoms at rest. Vzz is the tensor's principal value of largest size. A coupling is the size of eQVzz/h, for the isotope's tabulated quadrupole moment Q (Stone, IAEA, INDC(NDS)-0833, 2021). A site's number counts its element's sites in the structure's order.", "Any hyperfine field from the 4f moments of Pr and Nd is left out.", "The remaining notes are on the crystal's structure and ground state.", "Pr and Nd are calculated as trivalent, with their 4f electrons held in the core, so those moments and levels are left out. Their PAW files are pslibrary's, regenerated with an added f projector that was set by agreement with VASP.", "Pr's filled 4f level can really lie above the anions' bands, and narrow the gap greatly.", "The gap in r²SCAN is typically 20 to 30% too narrow, by our tests."], "values": {"sites": {"La": {"Vzz_1e21_V_per_m2": 8.84, "asymmetry": 0.09, "Vzz_axis": "at 59° to its shortest bond (to O)", "isotope": "139La", "quadrupole_coupling_size_MHz": 44.0, "highest_NQR_line_MHz": 9.43}, "Pr": {"Vzz_1e21_V_per_m2": null}, "Nd": {"Vzz_1e21_V_per_m2": null}, "O1": {"Vzz_1e21_V_per_m2": -0.58, "asymmetry": 0.62, "isotope": "17O", "quadrupole_coupling_size_MHz": 0.36, "highest_NQR_line_MHz": 0.101}, "O2": {"Vzz_1e21_V_per_m2": -0.99, "asymmetry": 0.21, "isotope": "17O", "quadrupole_coupling_size_MHz": 0.612, "highest_NQR_line_MHz": 0.182}, "O3": {"Vzz_1e21_V_per_m2": -0.9, "asymmetry": 0.47, "isotope": "17O", "quadrupole_coupling_size_MHz": 0.556, "highest_NQR_line_MHz": 0.16}, "Se1": {"Vzz_1e21_V_per_m2": 9.33, "asymmetry": 0.38}, "Se2": {"Vzz_1e21_V_per_m2": 49.9, "asymmetry": 0.03}}}, "structure": {"cell": {"a": 8.548, "b": 4.074, "c": 13.125}, "sites": [["La", "4c", 0.2381, 0, 0], ["Pr", "2a", 0, 0, 0.3162], ["Nd", "2b", 0.5, 0, 0.3333], ["O", "2a", 0, 0, 0.9041], ["O", "2b", 0.5, 0, 0.9294], ["O", "4c", 0.2453, 0, 0.4041], ["Se", "2a", 0, 0, 0.6298], ["Se", "4c", 0.3548, 0, 0.6758]], "relaxed_in": "r²SCAN", "starting_structure": "a calculated one from the Open Quantum Materials Database"}, "ground_state": {"method": "r²SCAN", "program": "our DFT code", "energy_above_hull_meV_per_atom": 0, "magnetic_order_without_4f_moments": "none"}, "notes_on_the_results": {"notes": ["In 10²¹ V/m², Vzz comes out as −12.1 (asymmetry 0.32) at Pr and +13.1 (asymmetry 0.62) at Nd. That isn't given as a value, since the 4f electrons are frozen as a round shell, which leaves out their own gradient.", "Among the atoms of La, Vzz lies along 2 different directions."]}, "run_times": {"this_property": ["Our DFT code, r²SCAN single point with electric field gradients (11 atoms, 162 k-points): 46 s on 4 vCPUs (Intel Xeon)."]}}